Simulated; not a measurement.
{"property": "core-level binding energies and their shifts (XPS)", "surface": "α-cristobalite SiO₂(101) with 4.9 single silanols per nm²", "species": "BI3 (boron triiodide), adsorbed whole. Its B is bonded to 1 O of the surface. It accepts 3 hydrogen bonds.", "structure_from": "r²SCAN+rVV10 in our DFT code relaxed it, after a search with a learned potential. It's the lowest structure found in which the adsorbate stays whole, and its reactions, which may lead lower, weren't searched for. In that functional it lies at -0.99 eV from the clean slab and the free adsorbate.", "series": ["Core levels after adsorption of compounds of B on α-cristobalite SiO₂(101) with 4.9 single silanols per nm², changing the ligands", "Core levels after adsorption of the compounds MI3 on α-cristobalite SiO₂(101) with 4.9 single silanols per nm², changing the central atom M", "Core levels after adsorption of BI3 on the metals, nitrides and oxides that meet in selective deposition, changing the surface"], "slab": "The slab was cut from the bulk crystal, with two sheets of tetrahedra. Its lowest layers are held at the bulk's places, and their cut bonds are capped with H. Its top was annealed with the learned potential PET-MAD-S 1.6, and r²SCAN+rVV10 then chose among several forms. Here its cell has 64 O, 32 Si, 16 H, B and 3 I in all, on 1.63 nm², which makes 0.61 of the added species per nm².", "definition": "A binding energy is the energy that takes one electron out of that atom's core shell, with the other electrons relaxed and the nuclei held, as in the main line of an X-ray photoelectron spectrum (XPS). It counts from the clean face's vacuum level, with the substrate's own lines held where they are on the clean face, as spectra are aligned in practice. A measured spectrum counts from the sample's Fermi level, and so lies several eV lower, so it's the distances between the lines here, the substrate's included, that compare with one. A shift is this line less the other, so that a positive one is a higher binding energy. Its initial-state part is the change in the depth of the shell's Kohn–Sham level without a hole, and its final-state part is the rest, which is negative where the hole is better screened. Satellites, multiplets and vibrations are left out.", "method": "Plane-wave PAW DFT in VASP 6.6.1, in r²SCAN, HSE06 and PBEsol, all on that one structure, with a cutoff of 450 eV, real-space projectors, Gaussian smearing of 0.05 eV, the Γ point, and the Coulomb kernel cut off across the vacuum. The PAW files are O, Si_GW, H, B and I. Each energy is the difference of two self-consistent total energies, with and without the hole (ΔSCF). The hole is spherical and has no spin, and the rest of the core is frozen. The runs have no spin. The electron leaves the slab. Our own classical correction turns the thin slab, with a hole in every cell, into a thick solid with one hole. It treats the hole as a charge in a layered dielectric (after Komsa and Pasquarello, Phys. Rev. Lett. 110, 095505, 2013), whose permittivity is the slab's own answer to a field in r²SCAN. With a hole the bands' fillings are held, with few or no empty bands, so VASP's warnings of too few bands and of their order are expected. The energy is minimised until a step gains under 3 meV, or for at most 16 steps (twice, if those still gain over 30), in PBEsol from the ground state's orbitals, and then in each other functional from the last one's. That aims at the state which grows out of the ground state, though where the hole pulls an empty level down, electrons can drift into it. Charges are Bader's, from critic2, and count the hole's own. They're only a rough guide to a shift, since a hole makes its atom's basin swell, and the border between two atoms of one element moves easily. So a species' gain of Bader electrons overstates what the hole draws from the slab, most of all where its atom is bonded to the surface. A bond here is a distance within about 0.4 Å of the sum of two covalent radii.", "scale": "The calculation gives only differences, so each functional is made to match one measured line of each element, which no shift depends on: B 1s at 199.98 eV in BCl3 gas (as given by Beach, 1985); I 3d5/2 at 627.56 eV in HI gas (as given by Beach, 1985); O 1s at 539.9 eV in H2O gas (as given by Ozaki et al., 2016); Si 2p3/2 at 107.1 eV in SiH4 gas (our estimate from the 107.3 eV that Ozaki et al., 2016 give for Si 2p, which we take for the doublet's centre).", "known_errors": "Our lab check was on OH, water and small molecules on oxides, half of them on TiO₂. r²SCAN missed 14 measured shifts between two lines of one element in one sample by 0.30 eV on average, or 11% of their mean size (HSE06 by 0.31 eV and PBEsol by 0.29 eV), and by 1.1 at most, and had the right sign in 14 of the 14 of 0.2 eV or more. It missed 4 distances between lines of unlike elements by 0.34 eV on average, or 0.16% (HSE06 by 0.26 eV and PBEsol by 0.53 eV), and by 0.5 at most. That met our own marks. It had no case like this one, with such a species on this sort of substrate, so these values' errors may be larger. On the molecules by which we chose the PAW files, r²SCAN's shifts differed on average from those of all-electron PySCF, whose whole core relaxes, by 0.10 eV for B (3%; 5 molecules; 0.12 eV in the final-state part alone), 0.05 eV for I (1%; 3 molecules; 0.32 eV in the final-state part alone), 0.03 eV for O (2%; 8 molecules; 0.05 eV in the final-state part alone) and 0.18 eV for Si (7%; 6 molecules; 0.11 eV in the final-state part alone). In tests on a few insulators and semiconductors, a line moved by 0.03 eV on average and 0.16 at most with the holes twice as far apart, at the same coverage (21 holes, in PBEsol); by 0.03 eV on average and 0.10 at most with a thicker slab (9 holes, in PBEsol); by 0.01 eV on average and 0.08 at most with a finer k-mesh (15 holes, in PBEsol); by 0.03 eV on average and 0.13 at most with a cutoff of 600 eV and exact projectors (9 holes, in r²SCAN). Between our thin slabs of one compound, the distance of the substrate's own lines from each other varies by up to about 0.4 eV (0.7 in SrTiO₃). No shift of a surface species from a free molecule was checked against measurements, and such a one also has the error of the face's vacuum level. The lines are for this coverage, and include the field of the species in the other cells. In three PBEsol tests outside metals, a quarter of the coverage moved a line by 0.14 to 0.37 eV, or 14 to 27% of the species' change to the vacuum level. A line also depends on its structure: bonds 0.02 Å shorter moved one molecule's Hf 4f by 0.22 eV.", "substrate": {"about": "Its own lines are of a hole on one atom near the clean slab's middle, which is only 4 Å under its outermost atoms, moved by their initial-state shifts to the mean of that element's atoms there.", "binding_energy_eV": {"Si 2p3/2": {"r²SCAN": 108.64, "HSE06": 108.69, "PBEsol": 108.4}, "O 1s": {"r²SCAN": 537.97, "HSE06": 537.95, "PBEsol": 537.94}}, "electronic_permittivity_in_the_slab's_middle_in_r²SCAN": 2.2, "change_of_the_vacuum_level_from_the_clean_face's_in_r²SCAN_eV": 0.32}, "lines": [{"line": "B 1s", "atom": "B1", "which_is": "B in BI3, bonded to 3 I, and to O of the surface", "atoms_like_it_with_itself": 1, "bond_lengths_ang": {"I": [2.22, 2.24, 2.27], "surface O": [1.52]}, "height_over_the_clean_face's_outermost_heavy_atom_ang": 1.4, "binding_energy_eV": {"r²SCAN": 198.08, "HSE06": 198.04, "PBEsol": 198.21}, "in_r²SCAN": {"bader_charge_without_and_with_the_hole_e": [1.03, 0.06], "species'_gain_of_bader_electrons_with_the_hole": 0.34, "correction_for_the_hole's_images_already_included_eV": 2.22}}, {"line": "I 3d5/2", "atom": "I2", "which_is": "I in BI3, bonded to B", "atoms_like_it_with_itself": 3, "bond_lengths_ang": {"B": [2.22]}, "height_over_the_clean_face's_outermost_heavy_atom_ang": 1.7, "binding_energy_eV": {"r²SCAN": 625.58, "HSE06": 625.59, "PBEsol": 625.61}, "in_r²SCAN": {"bader_charge_without_and_with_the_hole_e": [-0.28, 0.19], "species'_gain_of_bader_electrons_with_the_hole": 0.11, "range_of_the_like_atoms'_initial-state_shifts_from_this_one_eV": [-0.12, 0.15], "correction_for_the_hole's_images_already_included_eV": 2.22}}, {"line": "O 1s", "atom": "O3", "which_is": "surface O bonded to H and Si, and to B of the species", "atoms_like_it_with_itself": 1, "bond_lengths_ang": {"H": [1.0], "Si": [1.72], "species B": [1.52]}, "hydrogen_bonds": ["donated to O, 1.78 Å from the H"], "height_over_the_clean_face's_outermost_heavy_atom_ang": -0.1, "binding_energy_eV": {"r²SCAN": 540.27, "HSE06": 540.28, "PBEsol": 540.17}, "shifts": [{"from": "the substrate's own line", "eV": {"r²SCAN": 2.3, "HSE06": 2.33, "PBEsol": 2.23}, "initial-state_part_in_r²SCAN_eV": 2.53, "final-state_part_in_r²SCAN_eV": -0.23}], "in_r²SCAN": {"bader_charge_without_and_with_the_hole_e": [-1.59, -0.99], "correction_for_the_hole's_images_already_included_eV": 2.11}}], "agreement_of_the_functionals": {"shifts_whose_sign_they_agree_on": 1, "shifts_whose_sign_they_disagree_on": 0, "their_mean_span": "0.10 eV, or 4% of the shifts' mean size"}, "clean_face's_top_atoms'_binding_energies_in_r²SCAN_eV": ["O bonded to H and Si, 0.3 Å deep: 538.52", "O bonded to 2 Si, 1.3 Å deep: 538.13", "O bonded to 2 Si, 1.9 Å deep: 538.04", "O bonded to 2 Si, 2.9 Å deep: 537.98"], "structure": {"about": "In Å, with z along the outward normal. The atoms with lines are numbered, and the rest of the species and the slab's nearest atoms follow.", "cell_ang": [[12.857, 0.0, 0.0], [-2.052, 12.692, 0.0], [0.0, 0.0, 21.0]], "atoms": ["B1 0.00 0.00 0.00", "I2 -0.63 2.10 0.34", "O3 -0.01 -0.26 -1.50", "I -1.47 -1.49 0.88", "I 2.07 -0.40 0.74", "H 0.04 -1.24 -1.70", "Si 0.16 0.75 -2.89", "O 0.33 -0.42 -3.98", "O -1.19 1.55 -3.14", "H -3.26 -0.62 -0.97", "O 1.43 1.70 -2.73", "O 0.10 -3.01 -1.89", "H 3.25 -2.64 -0.61", "H -0.33 -3.29 -1.07", "H -3.34 2.72 -0.90", "O 2.54 -1.53 -3.14", "Si 1.42 -1.57 -4.30", "O -3.57 -0.12 -1.74"]}, "run_times": ["the ground state of a slab in VASP, in PBEsol and then r²SCAN and then HSE06, with its answer to a field (116 atoms): 1,054 s on 16 vCPUs (AMD EPYC).", "a core hole of a slab in VASP, in PBEsol and then r²SCAN and then HSE06, 3 runs (116 atoms): 538 to 859 s each on 16 vCPUs (AMD EPYC, Intel Xeon)."]}